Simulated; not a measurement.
{"step": "CH3C(O)CHC(CH)O* → CH3C(O)CHC(C)O* + H*", "face": "CoSi₂(111)", "about": "Part of a network of reactions for the thermal atomic layer deposition of CoSi2 on itself. The slab was cut from the crystal at rev-vdW-DF2's lattice (a = 5.349 Å), and is 10.7 Å thick, with its lowest 50% of atoms held and Si outermost. In rev-vdW-DF2 it had the lowest surface energy of 18 endings of 9 low-index faces that aren't polar, each in its smallest cell, at chemical potentials midway between those of the film's equilibria with its two neighbouring solids. In rev-vdW-DF2's tests of this slab with Cl, CO and an adatom, a finer k-mesh than the energies' moved an energy of adsorption by up to 0.02 eV (1.6%), a wider cell (where the site was the same) by 0.01 eV (1.2%), and more held layers by 0.09 eV (7.5%), where the percentages are of those energies' mean size.", "method": "Plane-wave PAW DFT in our DFT code. rev-vdW-DF2 made the structures and vibrations, from starts that learned potentials proposed, and r²SCAN+rVV10, optB88-vdW and RPBE are single points on those structures. optB88-vdW is close kin to rev-vdW-DF2, so their agreement shows little, and RPBE has no dispersion, so it binds large fragments too weakly. A star marks what is adsorbed. Each fragment is alone in its cell on a clean face, where a film that grows is crowded and rough. Energies are electronic, with no zero-point energy unless they say so. The slab is Co36Si72, with its lowest 54 atoms held, in a cell of 1.12 nm² by 30 Å, with a dipole correction. Its k-mesh is 2×2 shifted for structures and 3×3 shifted for energies, which are extrapolated from a Gaussian smearing of 0.2 eV. Each energy had a search for lower electronic states. rev-vdW-DF2's also tested for a magnet, and the other methods have spin only where it found one. Wavenumbers are with the slab held still, so by the reduced mass the stretch of a bond to one of its atoms is too low, by up to about half where that atom is much the lighter. Reactants and products are each at their lowest found, and apart, from runs that aren't among those timed here. Atoms count as bonded within 1.22 times the sum of their covalent radii plus 0.1 Å, and hollows of different stacking aren't told apart.", "search": "The learned potential PET-MAD began 18 scans and 40 guesses with the bonds half made, and refined the lowest, which it also tried at 24 other places. Another learned potential climbed from 32 copies of the lowest tops. DFT tried 3 of the lowest paths, and a lower one may exist. Moves between sites and conformers are taken to be faster than the step. One calculator jumped between all these structures, which is the likely cause of any warning on its trajectory's energy.", "known_errors": ["Against 15 barriers of small molecules on Ru, Rh, Ir and NiAl, derived from measurements (three are those of functionals that match molecular beams, one of them RPBE), the mean absolute error was 0.41 eV (46% of the mean size) in rev-vdW-DF2, 0.50 (55%) in r²SCAN+rVV10, 0.35 (39%) in optB88-vdW and 0.16 (18%) in RPBE. On average rev-vdW-DF2 put the 7 from the gas 0.56 eV (77%) too low, the 5 splittings on the surface 0.29 eV (31%) too low and the 3 recombinations 0.28 eV (22%) too high. In rev-vdW-DF2, 29 differences between them of over 0.2 eV (0.87 on average) were 58% off, and 86% had the right sign. So rev-vdW-DF2 missed our pass mark (0.2 eV and 25%, with differences under 50% off and 85% right in sign). RPBE met it. Trends between faces are barely tested. No measured case had a halogen, a precursor or a large ligand, or was on Mo or a silicide.", "A random 162 steps were searched again on PET-MAD alone, about three times as hard and from another seed. In rev-vdW-DF2 its top was over 0.1 eV lower (about 14% of a typical barrier) in 24, and that much higher in 11. Only 10 of the lower ones were converged saddles that lead to the products, and those were at most 0.5 eV lower.", "As a test of the program alone, VASP made r²SCAN+rVV10 single points on the same structures for 1099 steps of smaller fragments without spin. Its barriers differed from our DFT code's by a mean 0.004 eV (0.6% of their mean size), and by at most 0.03."], "outcome": "The top is a saddle that was converged on DFT's forces, with a negative curvature along its mode. DFT relaxations from its two sides gave the structures before and after it. Those could stop at 0.05 eV/Å, so either may be a shelf and no true minimum.", "top_above_the_reactants_eV": {"rev-vdW-DF2": 0.94, "r²SCAN+rVV10": 1.13, "optB88-vdW": 0.96, "RPBE": 0.87, "range": "0.26 eV, 27% of their mean size (0.19 eV without RPBE)"}, "reaction_energy_eV": {"rev-vdW-DF2": 0.22, "r²SCAN+rVV10": 0.2, "optB88-vdW": 0.28, "RPBE": 0.15, "range": "0.13 eV, 61% of their mean size (0.08 eV without RPBE)", "signs": "agree"}, "rates": {"about": "By transition-state theory, at kT/h over the highest in free energy of the top and the two sides, with no tunnelling, diffusion or count of equivalent paths. Where two fragments meet, a constant is per site, and is to be multiplied by both coverages. The adsorbate's atoms vibrate harmonically on a rigid slab, with imaginary modes and those under 50 cm⁻¹ raised to that, which understates the entropy of what is loosely bound.", "°C": [200, 300, 400], "forward": {"rev-vdW-DF2_zero_point_change_to_the_top_eV": -0.14, "rev-vdW-DF2_prefactor_over_the_top_at_300_°C_per_s": "1.1e+13", "log10_rate_constant_per_s": {"rev-vdW-DF2": [4.4, 5.9, 7.1], "r²SCAN+rVV10": [2.4, 4.3, 5.7], "optB88-vdW": [4.2, 5.8, 6.9], "RPBE": [5.2, 6.6, 7.6], "range": [2.8, 2.3, 1.9], "range_without_RPBE": [2.0, 1.6, 1.4]}}, "backward": {"rev-vdW-DF2_zero_point_change_to_the_top_eV": -0.02, "rev-vdW-DF2_prefactor_over_the_top_at_300_°C_per_s": "7.5e+12", "log10_rate_constant_per_s": {"rev-vdW-DF2": [5.4, 6.7, 7.7], "r²SCAN+rVV10": [3.2, 4.9, 6.1], "optB88-vdW": [5.7, 7.0, 7.9], "RPBE": [5.4, 6.7, 7.7], "range": [2.5, 2.1, 1.8], "range_without_RPBE": [2.5, 2.1, 1.8]}}}, "in_rev-vdW-DF2": {"apart": {"CH3C(O)CHC(CH)O*": "C to 1 Co and 1 Si; O to 1 Si (×2)", "CH3C(O)CHC(C)O*": "C to 2 Co and 2 Si; O to 1 Si (×2)", "H*": "H to 1 Co and 1 Si"}, "along_the_path": {"before": {"eV_against_the_top_on_the_structures_mesh": -0.63, "parting_C1–H2_Å": 1.11, "bonded": "C to 1 Co and 1 Si; O to 1 Si (×2)"}, "top": {"eV_against_the_top_on_the_structures_mesh": 0.0, "parting_C1–H2_Å": 1.49, "bonded": "C to 1 Co and 1 Si; H to 1 Co; O to 1 Si (×2)"}, "after": {"eV_against_the_top_on_the_structures_mesh": -0.62, "parting_C1–H2_Å": 2.55, "bonded": "C to 2 Co and 2 Si; H to 1 Co and 1 Si; O to 1 Si (×2)"}}, "at_the_top": {"bonds_to_the_slab_Å": {"C1–Si(s)": [1.82], "C1–Co(s)": [1.95], "H2–Co(s)": [1.54], "O4–Si(s)": [1.78], "O12–Si(s)": [1.72]}, "own_bonds_Å": {"C1–C3": 1.42, "C3–O4": 1.34, "C3–C5": 1.42, "C5–C7": 1.38, "C7–C8": 1.49, "C7–O12": 1.34}, "bader_charge_e": -2.27, "bader_charges_e": {"C1": -0.96, "C3": 0.6, "O4": -1.29, "C5": -0.01, "C7": 0.59, "C8": 0.04, "O12": -1.33}, "work_function_eV": {"clean": 5.15, "with_it": 4.34}, "d_band_centre_of_the_bonded_atoms_when_clean_eV": -1.26, "largest_move_of_a_slab_atom_Å": 1.02, "wavenumbers_cm-1": "799i 58 117 146 159 172 236 266 289 318 389 534 556 584 619 649 702 809 854 936 987 1015 1029 1134 1259 1292 1359 1400 1416 1435 1537 1762 2942 2994 3053 3110", "structure_Å": "C1 0.00 0.00 0.74; H2 -1.00 -1.10 0.77; C3 0.86 -0.38 1.80; O4 1.44 -1.59 1.73; C5 1.13 0.45 2.92; H6 1.83 0.09 3.67; C7 0.52 1.67 3.13; C8 0.82 2.53 4.32; H9 -0.12 2.79 4.83; H10 1.27 3.47 3.98; H11 1.50 2.03 5.02; O12 -0.36 2.23 2.29; Co(s) -0.50 -1.24 -0.67; Si(s) -0.76 1.66 0.72; Si(s) 1.44 -2.30 0.10"}}, "doubts": ["Some of these results are doubtful; see the notes after them."], "notes_on_the_results": {"doubts": ["CH3C(O)CHC(C)O* moves an atom of the slab by 0.92 Å, so it doesn't simply lie on the face as that was cut.", "The top moves an atom of the slab by 1.02 Å, so it doesn't simply lie on the face as that was cut."]}, "run_times": ["a search for a fragment's poses with the learned potential PET-MAD (120 atoms): 1,606 s on 16 vCPUs (AMD EPYC).", "a search for a step's saddles with the learned potential PET-MAD (120 atoms): 1,981 s on 16 vCPUs (AMD EPYC).", "rev-vdW-DF2 search for a saddle and its ends in our DFT code, with the learned potential PET-MAD choosing the steps, 2 runs (120 atoms): 839 to 907 s each on 16 vCPUs (AMD EPYC).", "rev-vdW-DF2 relaxation of a slab in our DFT code (108 atoms): 32 s on 16 vCPUs (AMD EPYC).", "rev-vdW-DF2 single point on a slab in our DFT code, with a search for lower electronic states, 3 runs (108 to 120 atoms): 27 to 631 s each on 16 vCPUs (AMD EPYC).", "r²SCAN+rVV10 single point on a slab in our DFT code, with a search for lower electronic states, 2 runs (108 to 120 atoms): 159 to 275 s each on 16 vCPUs (AMD EPYC).", "optB88-vdW single point on a slab in our DFT code, with a search for lower electronic states, 2 runs (108 to 120 atoms): 43 to 114 s each on 16 vCPUs (AMD EPYC).", "RPBE single point on a slab in our DFT code, with a search for lower electronic states, 2 runs (108 to 120 atoms): 38 to 102 s each on 16 vCPUs (AMD EPYC).", "searches for saddles and their ends with a learned potential, and not DFT (120 atoms): 26 s on one shared H100.", "rev-vdW-DF2 force constants of an adsorbate by finite differences in our DFT code, 2 runs (120 atoms): 824 to 857 s each on 16 vCPUs (AMD EPYC)."]}